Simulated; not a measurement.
{"formula": "RhCu5Au4", "space_group": "P4/mmm", "property": "Bader charges", "method": {"name": "r²SCAN, with Bader's analysis of the density", "program": "our DFT code", "known_error": "In our tests on over 100 crystals, our DFT code's and VASP's mean charges of an element differed by 0.01 e in the median, and by about 0.3 e at most, in perchlorates, where our DFT code's match a calculation with all the electrons."}, "notes": ["Sites are numbered by element in the order of the structure's list, and are given only where an element's atoms differ by 0.05 e or more.", "A Bader charge is not an oxidation state: in a salt it's usually smaller, and in an alloy it also counts how the atoms share the space.", "Our own script averages the atoms' charges, and gives any maximum of the density on a bond between two like atoms of a non-metal or metalloid to those atoms.", "Electrons between the atoms, as in an electride, count as an atom's unless the density has a maximum there.", "The values leave out spin–orbit coupling.", "The remaining notes are on the crystal's structure and ground state.", "The magnetic orders were compared without spin–orbit coupling, which is strong on Rh, and can change which is lowest.", "r²SCAN can give a metal moments that are too large, or that the real one lacks, and can choose the wrong order."], "caution": "The crystal's structure or ground state is in some doubt; see the notes after the results.", "values": {"mean_charges_e": {"Rh": -0.24, "Cu": 0.32, "Au": -0.34}, "charges_of_unlike_sites_e": {"Cu1": 0.35, "Cu2": 0.27, "Cu3": 0.36}, "mean_basin_volumes_Å3": {"Rh": 15.6, "Cu": 10.9, "Au": 17.9}}, "structure": {"cell": {"a": 2.826, "c": 17.736}, "sites": [["Rh", "1a", 0, 0, 0], ["Cu", "1d", 0.5, 0.5, 0.5], ["Cu", "2h", 0.5, 0.5, 0.0916], ["Cu", "2h", 0.5, 0.5, 0.2953], ["Au", "2g", 0, 0, 0.1932], ["Au", "2g", 0, 0, 0.3978]], "relaxed_in": "r²SCAN", "starting_structure": "a calculated one from the Alexandria database"}, "ground_state": {"method": "r²SCAN", "program": "our DFT code", "energy_above_hull_meV_per_atom": 29, "magnetic_order": "antiferromagnetic", "kind_of_order_is_decided_in_this_method": false}, "notes_on_the_results": {"notes": ["The remaining notes are on the crystal's structure and ground state.", "The magnetic order is undecided, since the lowest states are too close to rank with confidence."]}, "run_times": {"this_property": ["Our DFT code, r²SCAN single point with Bader charges (20 atoms, 288 k-points, spin-polarised): 47 s on 16 vCPUs (AMD EPYC)."]}}